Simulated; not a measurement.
{"formula": "Y4(Te4O10)(SO4)4", "space_group": "P-1", "property": "band gap under pressure", "method": {"name": "r²SCAN, from cells of slightly less and more volume with the shape and atoms relaxed, at 0 K", "program": "dft", "known_error": "In our tests of r²SCAN on nine mostly stiff crystals without moments, the gap's dE/d ln V was on average 1.0 eV from the measured one and its dE/dP 7 meV per GPa, though a soft crystal's error per GPa can be many times that."}, "notes": ["The slopes leave out spin–orbit coupling, which can change them.", "The remaining notes are on the crystal's structure and ground state.", "The gap in r²SCAN is typically 20 to 30% too narrow, by our tests."], "values": {"gap_slope_with_pressure_meV_per_GPa": -128, "gap_slope_with_log_volume_eV": 2.67, "least_direct_gap_slope_with_log_volume_eV": 2.65, "hydrostatic_bulk_modulus_GPa": 21.0}, "structure": {"cell": {"a": 5.409, "b": 8.323, "c": 13.387, "alpha": 88.66, "beta": 87.47, "gamma": 72.68}, "sites": [["Y", "2i", 0.0947, 0.2302, 0.3794], ["Y", "2i", 0.235, 0.2239, 0.8737], ["Te", "2i", 0.4484, 0.5724, 0.3626], ["Te", "2i", 0.458, 0.4465, 0.1157], ["S", "2i", 0.1115, 0.0852, 0.1261], ["S", "2i", 0.2688, 0.0786, 0.6213], ["O", "2i", 0.0487, 0.1886, 0.2176], ["O", "2i", 0.1069, 0.9788, 0.8939], ["O", "2i", 0.1316, 0.588, 0.1318], ["O", "2i", 0.1472, 0.1652, 0.7137], ["O", "2i", 0.1543, 0.9458, 0.5967], ["O", "2i", 0.154, 0.1965, 0.0439], ["O", "2i", 0.2204, 0.2065, 0.5396], ["O", "2i", 0.2581, 0.5638, 0.5781], ["O", "2i", 0.3087, 0.4033, 0.3314], ["O", "2i", 0.3498, 0.9449, 0.1393], ["O", "2i", 0.3918, 0.4065, 0.9623], ["O", "2i", 0.4114, 0.4202, 0.773], ["O", "2i", 0.45, 0.9922, 0.3669]], "relaxed_in": "r²SCAN", "starting_structure": "a guess, made by putting other elements into another crystal's structure, and relaxing or resizing it with learned potentials"}, "ground_state": {"method": "r²SCAN", "program": "dft", "energy_above_hull_meV_per_atom": 0, "band_gap_eV": 4.22, "band_gap_with_spin_orbit_eV": 4.19, "magnetic_order": "none"}, "notes_on_the_results": {"notes": ["With 2% less and more volume (steps of 0.02 in ln V), and the shape and atoms relaxed, the pressure changes by +0.47 and −0.37 GPa, which is a bulk modulus of 21.0 GPa. Each 1% of volume changes a by 0.42%, b by 0.10% and c by 0.41%, and the angles too.", "The r²SCAN gap changes by −51 meV when squeezed and by +56 meV when stretched, so dE/d ln V is 2.67 eV and dE/dP is −127.5 meV per GPa.", "The least direct gap changes by −52 meV when squeezed and by +54 meV when stretched, so its dE/d ln V is 2.65 eV and its dE/dP is −126.2 meV per GPa."]}, "run_times": {"this_property": ["r²SCAN relaxation in a fixed cell, 11 runs (38 atoms, 80 k-points): from 59 s (4 steps) to 2.4 min (8 steps) on 16 vCPUs (AMD EPYC), summing to 18 min.", "r²SCAN single point with band energies, 3 runs (38 atoms, 24 k-points, bands at 58 k-points): 23 to 29 s each on 16 vCPUs (AMD EPYC), summing to 78 s.", "Together these used 5.2 vCPU-hours."]}}